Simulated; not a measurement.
{"formula": "Sc6PdSi2", "space_group": "P-62m", "property": "orbital make-up of the electronic states", "method": {"name": "r²SCAN, with Löwdin's projections of the states", "program": "our DFT code", "known_error": "In our tests on 61 crystals, our DFT code and VASP agreed within 0.05 eV on a centre and 1 point on a share nine times in ten, but another choice of orbitals often changes a share by 10 to 60% of itself, and typically moves a centre by 0.1 eV, or by 0.3 for an early metal's d and 0.7 for a metal's p."}, "notes": ["Our DFT code projects the states on free atoms' orbitals, made orthogonal by Löwdin's method, and our own script averages over energy, so counts and shares are approximate.", "A shell's centre is the mean energy of the middle 80% of its filled states, over all its element's atoms, and its marks are the means around their 10% and 90% points. Its count includes its share of the bonds, so a formally empty shell has one too.", "Energies are from the Fermi level, and states are counted down to −12 eV, or −17 for Sc 3d and Si 3p. A shell may have gaps between its marks, so its centre is a mean and needn't be a level. Weight in a distant band can pull a mark far out, and the centre too.", "Densities of states are of both spins, and are converged to about 5%, except beside narrow peaks and in dips. Those at the Fermi level are averaged over about 0.1 eV, so beside a steep edge they take in its tail.", "The rest of the states lies in shells that aren't named, such as most elements' outer s, or in no orbital, as between the atoms. Most metals' empty p shells aren't projected on, so their neighbours' counts and shares take in part of that weight.", "The d shell of Sc is wide enough to take in part of the neighbours' states, so its weight in the filled states and at the Fermi level can be too high.", "The remaining notes are on the crystal's structure and ground state.", "r²SCAN can give a metal moments that are too large, or that the real one lacks, and can choose the wrong order."], "structure": {"cell": {"a": 7.42, "c": 3.869}, "sites": [["Sc", "3f", 0.409, 0, 0], ["Sc", "3g", 0.7409, 0, 0.5], ["Pd", "1a", 0, 0, 0], ["Si", "2d", "1/3", "2/3", 0.5]], "relaxed_in": "r²SCAN", "starting_structure": "a calculated one from the Open Quantum Materials Database"}, "values": {"filled_shells": {"Sc 3d": {"electrons_per_atom": 1.8, "centre_eV": -1.46, "lower_mark_eV": -4.3, "upper_mark_eV": -0.2}, "Pd 4d": {"electrons_per_atom": 9.2, "centre_eV": -3.83, "lower_mark_eV": -4.2, "upper_mark_eV": -3.3}, "Si 3p": {"electrons_per_atom": 3.5, "centre_eV": -2.22, "lower_mark_eV": -3.7, "upper_mark_eV": -0.7}}, "states_at_the_fermi_level_per_eV_per_atom": 0.58, "mean_states_per_eV_per_atom_in_ranges_from_the_fermi_level": {"−1.5 to 0 eV": 0.71, "−0.3 to 0 eV": 0.95, "0 to 0.3 eV": 0.43, "0 to 1.5 eV": 0.9}, "shares_at_the_fermi_level_percent": {"Sc 3d": 76, "Si 3p": 7, "Pd 4d": 3, "the rest": 14}, "states_at_the_fermi_level_per_eV_per_atom_of_its_element": {"Sc 3d": 0.66, "Pd 4d": 0.16, "Si 3p": 0.2}}, "ground_state": {"method": "r²SCAN", "program": "our DFT code", "energy_above_hull_meV_per_atom": 69, "magnetic_order": "ferromagnetic"}, "notes_on_the_results": {"notes": ["Within 1.5 eV of the Fermi level the density of states, per eV and atom and averaged over about 0.1 eV, is highest (1.55) at +0.60 eV. It stays above half of that from +0.38 to +1.18 eV. Within 1.5 eV of the Fermi level it is lowest (0.24) at −1.25 eV."]}, "run_times": {"this_property": ["Our DFT code, r²SCAN single point with density of states (9 atoms, 324 k-points, 1,700-point k-mesh for the density of states, spin-polarised): 64 s on 16 vCPUs (Intel Xeon)."]}}